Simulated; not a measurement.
{"material": "amorphous As₂₉In₁₇Se₅₄", "nominal_atomic_percent": {"As": 29.0, "In": 17.0, "Se": 54.0}, "how_its_cells_were_made": "A learned potential (a NEP) cooled 6 melts of about 100 atoms (starting temperature 1200 K) at 0.7 K/ps, under 0.3 GPa, and another, PET-MAD, annealed them. VASP, in r²SCAN+rVV10 without spin, then relaxed each glass's atoms and volume at 0 K. The melts were cooled under a load, which was chosen to bring six trial glasses near their measured densities. So fast a quench leaves more disorder than a real glass has, and the composition may really crystallise or unmix.", "cell": "Number 6 of 6. One cell's values scatter about the glass's.", "atoms_in_the_cell": {"As": 29, "In": 17, "Se": 54}, "structure": {"method": "A learned potential's quench, last relaxed in r²SCAN+rVV10 by our DFT code.", "cubic_cell_side_angstrom": 14.136, "positions_angstrom": {"As": [[6.79, 8.18, 5.22], [7.71, 0.37, 13.32], [13.13, 10.58, 3.55], [9.56, 8.45, 10.06], [10.6, 14.1, 11.43], [2.74, 6.67, 1.62], [4.88, 5.41, 1.24], [6.49, 1.19, 8.42], [7.1, 9.37, 3.02], [5.33, 3.68, 3.04], [4.62, 1.92, 6.91], [7.11, 5.72, 12.57], [2.02, 14.1, 12.23], [3.44, 4.88, 8.21], [13.91, 6.12, 11.49], [1.0, 2.32, 7.75], [9.47, 8.75, 12.64], [12.13, 0.07, 8.31], [6.83, 10.83, 9.01], [5.38, 4.27, 6.71], [10.89, 1.89, 2.33], [6.69, 13.5, 6.73], [3.21, 2.48, 8.88], [7.35, 8.01, 13.64], [4.34, 10.48, 8.65], [3.72, 10.65, 1.4], [11.9, 4.31, 4.84], [8.95, 6.91, 1.16], [1.6, 9.07, 6.96]], "In": [[2.23, 3.0, 0.9], [12.37, 10.8, 10.44], [4.75, 11.9, 12.17], [1.42, 12.8, 7.43], [9.08, 1.57, 5.59], [10.15, 7.42, 4.73], [13.05, 6.18, 7.56], [1.47, 9.76, 11.31], [12.12, 11.21, 13.9], [13.42, 2.68, 12.64], [4.77, 10.86, 5.41], [9.92, 3.66, 12.5], [0.24, 7.16, 4.39], [3.2, 5.74, 11.81], [9.22, 11.29, 5.15], [4.93, 14.06, 1.34], [12.99, 0.71, 5.06]], "Se": [[10.62, 5.58, 6.63], [7.79, 2.26, 11.9], [9.59, 10.99, 13.39], [7.23, 1.12, 1.39], [0.72, 0.99, 14.1], [9.57, 3.48, 3.66], [7.19, 11.7, 3.59], [11.9, 4.09, 14.1], [1.38, 7.26, 10.12], [4.27, 3.89, 13.64], [12.01, 6.14, 3.25], [4.09, 9.58, 10.97], [12.76, 12.62, 6.59], [4.15, 4.93, 4.7], [5.77, 11.4, 0.4], [11.57, 2.11, 10.82], [8.68, 9.01, 6.48], [13.19, 2.35, 2.99], [0.93, 5.12, 1.51], [3.41, 12.56, 2.85], [6.93, 12.34, 10.8], [3.72, 12.79, 8.85], [4.28, 0.48, 12.83], [1.5, 0.91, 5.82], [1.78, 11.0, 5.52], [10.08, 0.15, 13.77], [10.1, 10.7, 9.35], [2.67, 7.55, 5.5], [13.14, 12.26, 1.84], [6.73, 0.67, 4.74], [13.31, 8.6, 6.5], [10.91, 7.38, 13.92], [0.29, 0.52, 9.21], [12.16, 5.79, 9.93], [0.44, 10.86, 9.18], [0.24, 4.83, 5.77], [12.72, 13.02, 11.92], [11.82, 2.05, 7.03], [9.08, 13.11, 7.02], [3.63, 1.94, 2.81], [8.15, 4.7, 0.43], [10.58, 0.02, 3.9], [1.05, 4.03, 11.18], [2.02, 11.87, 13.11], [7.81, 6.25, 4.23], [2.91, 7.66, 13.56], [13.17, 9.25, 12.44], [0.17, 8.9, 2.38], [8.32, 2.6, 7.88], [7.16, 8.59, 9.99], [8.91, 5.6, 11.01], [10.7, 9.83, 3.45], [4.98, 5.44, 9.98], [4.68, 9.03, 2.98]]}}, "density": {"method": "The volume that VASP's r²SCAN+rVV10 gave after the learned potential's quench.", "known_error": "It was about 4% under the measured density in 32 chalcogenide glasses and films.", "g_per_cm3": 4.93}, "thermal_conductivity": {"method": "Calculated by the harmonic theory of Allen and Feldman, in r²SCAN+rVV10 without spin, by our plane-wave PAW DFT code. That relaxed the cell's atoms again at its volume, to 0.003 eV/Å, and found its force constants by perturbation theory, at 300 eV and Γ. They were interpolated to 4×4×4 wavevectors, with the long-ranged forces of the Born charges. A mode's diffusivity sums its couplings to the others by the heat flux, and we gave that sum's delta function a Gaussian's standard deviation of 0.41 meV, which is four spacings of the lower half of the modes. The modes have Bose–Einstein statistics, and the structure is frozen at every temperature. Anharmonicity, the long free paths of sound waves, any electrons' heat and a film's interfaces are left out.", "known_error": "It usually reads low, and it failed its check on changes. For about 35 chalcogenide glasses and films at room temperature, it gave a median of about 0.75 of the measured value, and 0.6 to 1.15 for eight in ten. Most bulk selenides read about 0.7, as did Ge₂Sb₂Te₅, the best-measured film, while one laboratory's films and two Te-rich glasses mostly read high. It followed the changes among bulk Ge–Ga–Se glasses, but among like tellurides it did worse than assuming none. Other temperatures are unchecked, and many such glasses soften or crystallise below 600 K.", "at_300_k_w_per_m_k": 0.15, "along_x_y_and_z_at_300_k_w_per_m_k": [0.157, 0.165, 0.127], "by_temperature_w_per_m_k": {"100 K": 0.133, "150 K": 0.143, "200 K": 0.147, "250 K": 0.149, "300 K": 0.15, "400 K": 0.151, "500 K": 0.152, "600 K": 0.152}}, "dielectric_response": {"method": "Perturbation theory in r²SCAN+rVV10 by our DFT code, on one shifted k-point, with the ions' part from the harmonic modes at Γ. One soft mode can dominate that part in a cell.", "known_error": "These weren't checked against measurements, and defect levels in a quenched cell's gap can inflate them. In 99 chalcogenide cells the electronic constant was a median 6% above that of a method in VASP, and the static one 9%.", "electronic_dielectric_constant": 8.43, "static_dielectric_constant": 14.6, "mean_born_charges_e": {"As": 1.35, "In": 2.99, "Se": -1.67}}, "run_times": ["r²SCAN+rVV10 relaxation, perturbation theory with a field and Allen–Feldman sums in our DFT code (100 atoms): 1,066 s on 16 vCPUs (AMD EPYC)."]}